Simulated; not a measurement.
{"formula": "CsTiSnCl6", "space_group": "C2", "property": "magnetic ground state among collinear orders", "method": {"name": "r²SCAN+U+rVV10 (U = 1.4 eV on Ti)", "program": "dft", "known_error": "On oxides and halides with a U in our tests, it told rightly whether a magnet has a net moment or is an antiferromagnet in 158 of 184, missed measured ordered moments by 0.3 μB on average, and gave an order to 10 of 11 that really have none. Its competing phases and elements may have used any of our builds. Put on one zero, their energies agreed within 0.13 meV per atom in nine of ten, but about one magnetic run in fifty ended in another state."}, "notes": ["The moments are spins alone, and a site's is that within a sphere whose radius is about 0.4 of its atom's shortest bond.", "The values with spin–orbit coupling rest on a further run, with no atom moved and the spins started along c. All the others leave it out.", "In our tests on five chlorides and bromides, the gap in r²SCAN with a U was up to 1.5 eV too narrow.", "A U can give moments to a compound with one d electron that really has none, as it does the metal SrVO₃, and VO₂, whose ions really pair.", "With a U, an order of the d orbitals can distort a crystal far more than it really does."], "caution": "Some of these results are doubtful; see the notes after them.", "values": {"magnetic_order": "ferromagnetic", "kind_of_order_is_decided_in_this_method": false, "net_moment_μB_per_formula_unit": 1.0, "magnetisation_T": 0.04, "site_moments_μB": {"Ti": 0.83}, "with_spin_orbit": {"sizes_of_spin_moments_μB": {"Ti": 0.83}, "net_spin_moment_μB_per_formula_unit": 1.0}, "without_it_on_the_same_k_points": {"sizes_of_spin_moments_μB": {"Ti": 0.83}, "net_spin_moment_μB_per_formula_unit": 1.0}, "list_of_orders": [{"order": "parallel spins", "energy_meV_per_magnetic_atom": 0}, {"order": "spins opposed in none of the Ti–Ti pairs at 6.59 Å and all at 7.04 Å", "energy_meV_per_magnetic_atom": 0.0}, {"order": "spins opposed in half of the Ti–Ti pairs at 6.59 Å and none at 7.04 Å", "energy_meV_per_magnetic_atom": 0.1}, {"order": "spins opposed in half of the Ti–Ti pairs at 6.59 Å and all at 7.04 Å", "energy_meV_per_magnetic_atom": 0.2}, {"order": "spins opposed in all of the Ti–Ti pairs at 6.59 Å and none at 7.04 Å", "energy_meV_per_magnetic_atom": 0.3}]}, "structure": {"cell": {"a": 7.651, "b": 10.739, "c": 7.038, "beta": 93.76}, "sites": [["Cs", "2a", 0, 0, 0], ["Ti", "2b", 0, 0.3372, 0.5], ["Sn", "2b", 0, 0.7007, 0.5], ["Cl", "4c", 0.1436, 0.5088, 0.6869], ["Cl", "4c", 0.1896, 0.1901, 0.6905], ["Cl", "4c", 0.2063, 0.3276, 0.26]], "relaxed_in": "r²SCAN+U+rVV10 (U = 1.4 eV on Ti)", "starting_structure": "a calculated one from the Alexandria database"}, "ground_state": {"method": "r²SCAN+U+rVV10", "program": "dft", "energy_above_hull_meV_per_atom": 62}, "notes_on_the_results": {"notes": ["By their coarse meshes of k-points, the list's energies can be several meV off.", "The lowest orders that were compared lie within 1 meV per magnetic atom of each other, so in this method the crystal would order only below about 10 K, if at all, unless other pairs of spins couple more strongly.", "The crystal's relaxation moved far from the starting structure.", "The crystal's relaxation began in space group P312 with 9 atoms in the primitive cell, and didn't keep that symmetry.", "The magnetic order is undecided, since the lowest states are too close to rank with confidence. One of them has opposed spins and no net moment, and the values are for another.", "This is the lowest state found from 11 collinear starts. The list's distances and energies, per Ti, are from rougher runs with fewer k-points, on the structure relaxed from parallel spins. With the full k-points, and relaxed only where that promised a gain, the best other state lies within 0.1 meV per Ti of it. In the rougher runs, an opposed order at +0.2 meV per Ti has a gap in r²SCAN+U+rVV10 that is 0.10 eV wider than parallel spins'. The list leaves out further states, from +0.3 up.", "The electrons with a U may settle in several states, and this is the lowest that a search found in this cell. The orbitals with a U have less symmetry than the starting structure, and the atoms were free to follow. A run that starts from free atoms' orbitals, with high parallel spins, ends instead in another insulating state. That lies 4 meV per atom above the lowest state that a search of the orbitals finds, with both on a starting guess that a learned potential had relaxed and DFT hadn't."]}}